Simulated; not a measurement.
{"formula": "Ta2MnFeIr2Zn2", "space_group": "P-4m2", "property": "Mössbauer parameters", "of": {"nucleus": "193Ir"}, "method": {"name": "r²SCAN", "program": "dft", "known_error": "These runs use the DFT code's usual PAW data, as the ground state did."}, "notes": ["The hyperfine field rests on the calculated magnetic order, leaves out its orbital and dipolar parts, which can be as large, and isn't given as a value. It has hardly been tested at this nucleus, and may be several times off.", "Spin–orbit coupling is left out, which can move the gradients at and beside Ta and Ir. In our tests it moved some heavy elements' by next to nothing, and Bi's in Bi₂Se₃ by over half.", "The gradients are those of the magnetic state, whose order, uneven filling of the orbitals or slight distortion can give a site a gradient or an asymmetry that the structure's symmetry forbids.", "The remaining notes are on the crystal's structure and ground state.", "r²SCAN puts the magnetic metals Cr, Fe and Co too low in energy beside many of their compounds, so one that has been made can seem unstable, most of all where that element is among its competing phases.", "r²SCAN can give a metal moments that are too large, or that the real one lacks, and can choose the wrong order."], "structure": {"cell": {"a": 4.307, "c": 6.277}, "sites": [["Ta", "2g", 0, 0.5, 0.2605], ["Mn", "1a", 0, 0, 0], ["Fe", "1c", 0.5, 0.5, 0.5], ["Ir", "1b", 0.5, 0.5, 0], ["Ir", "1d", 0, 0, 0.5], ["Zn", "2g", 0, 0.5, 0.7465]], "relaxed_in": "r²SCAN", "starting_structure": "a calculated one from the Open Quantum Materials Database"}, "values": {"sites": {"Ir1": {"isomer_shift_mm_per_s": 0.76, "quadrupole_splitting_mm_per_s": 0.22, "Vzz_1e21_V_per_m2": 1.44, "asymmetry": 0, "Vzz_axis": "along c", "contact_hyperfine_field_T": null}, "Ir2": {"isomer_shift_mm_per_s": 1.34, "quadrupole_splitting_mm_per_s": 0.52, "Vzz_1e21_V_per_m2": 3.36, "asymmetry": 0, "Vzz_axis": "along c", "contact_hyperfine_field_T": null}}, "mean_isomer_shift_mm_per_s": 1.05}, "ground_state": {"method": "r²SCAN", "program": "dft", "energy_above_hull_meV_per_atom": 54, "magnetic_order": "ferrimagnetic"}, "notes_on_the_results": {"notes": ["The parameters are for atoms at rest. Velocities are for the γ ray of 73 keV. The splitting has the sign of eQVzz, for the ground level's tabulated quadrupole moment Q of +751 mb (Stone, IAEA, INDC(NDS)-0833, 2021). A site's number counts its element's sites in the structure's order.", "At Ir1 the calculation gives a contact hyperfine field of −30.8 T, counted as positive along the crystal's net spin moment.", "At Ir2 the calculation gives a contact hyperfine field of −8.5 T, counted as positive along the crystal's net spin moment.", "By Löwdin's projections in the DFT code, Ir1's d orbitals hold 8.12 electrons, and dxy + dx²−y² − (dxz + dyz)/2 − dz² is +0.01, with z along the axis of Vzz; Ir2's d orbitals hold 8.04 electrons, and dxy + dx²−y² − (dxz + dyz)/2 − dz² is −0.03, with z along the axis of Vzz. These counts move charge from anions to cations, so they compare only between sites with like neighbours, and to about 0.03 electron. A positive imbalance makes Vzz more positive, but uneven p orbitals, which aren't counted, often outweigh it.", "The isomer shift is against Ir metal, from the density at the nucleus by a straight line that is fitted to the measured shifts of 7 sites. So few sites make the known error itself unsure, and five of them are complex ions, which we calculated in salts of our own choice."]}, "run_times": {"this_property": ["r²SCAN single point with electric field gradients (8 atoms, 3,388 k-points, spin-polarised): 74 s on 16 vCPUs (Intel Xeon).", "r²SCAN single point with electric field gradients on a coarser k-mesh as a check (8 atoms, 1,620 k-points, spin-polarised): 92 s on 4 vCPUs (Intel Xeon).", "r²SCAN single point (8 atoms, 720 k-points, spin-polarised): 2.3 min on 4 vCPUs (AMD EPYC).", "Together these used 35 vCPU-minutes."]}}